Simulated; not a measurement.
{"formula": "La5Sn3", "space_group": "P6_3/mcm", "property": "surface energy and work function", "of": {"face": "(1 0 -1 1)", "termination": "La, with Sn at 0.65 Å beneath it as cut"}, "method": {"name": "r²SCAN on a slab", "program": "dft", "known_error": "In our r²SCAN tests on four faces of Fe and Ni, work functions were 0.25 to 1.0 eV too low, and Fe's mean surface energy matched measurement; other magnets' are untested."}, "notes": ["The slab was started in the crystal's magnetic order, and no other was tried at the face.", "The surface stress is rough: in our test on one face of a metal, it went from 0.8 to 1.9 N/m with the mesh and the thickness.", "The moments are sizes, for each element's outermost atoms, however deep those lie. Each is within a sphere whose radius is about 0.4 of its atom's shortest bond, so a change in that bond at the face changes the value by that alone.", "The cut parts a slightly buckled plane of atoms, and a face that ends in the whole plane can have very different values.", "The cut breaks 15.3 La–Sn (3.27 to 3.66 Å) and 7.7 La–La (3.47 to 4.00 Å) bonds per nm², for the two new faces together.", "The slab is bare and stoichiometric. A learned potential (PET-OMat) chose its cut and starting positions, from which r²SCAN relaxed it, with its middle held. A reconstruction may have been missed, and no other thickness was tried.", "The values leave out spin–orbit coupling.", "The remaining notes are on the crystal's structure and ground state.", "r²SCAN can give a metal moments that are too large, or that the real one lacks, and can choose the wrong order."], "values": {"surface_energy_J_per_m2": 0.87, "work_function_eV": 2.94, "tensile_surface_stress_averaged_over_directions_N_per_m": 0.9, "outer_atoms_move_out_from_slab_middle_A": {"La": -0.28}, "moment_within_spheres_of_topmost_atoms_μB": {"La": 0.27}, "their_moment_within_spheres_in_the_crystal_μB": {"La": 0.21}}, "structure": {"cell": {"a": 9.624, "c": 6.936}, "sites": [["La", "4d", "1/3", "2/3", 0], ["La", "6g", 0.2619, 0, 0.25], ["Sn", "6g", 0.6167, 0, 0.25]], "relaxed_in": "r²SCAN", "starting_structure": "a calculated one from the Materials Project", "slab": {"atoms": 32, "thickness_A": 10.7, "surface_cell": {"a": 9.62, "b": 11.86, "gamma": 66.1}}}, "ground_state": {"method": "r²SCAN", "program": "dft", "energy_above_hull_meV_per_atom": 0, "magnetic_order": "ferromagnetic"}, "run_times": {"this_property": ["The learned potential PET-OMat, first guess at the structure, which DFT may not use (16 atoms): 11 s on 4 vCPUs (AMD EPYC).", "The learned potential PET-OMat, screening and relaxations of candidate slabs, 3 runs (at most 96 atoms): from 51 s (1 face) to 5.0 min (12 faces) on 16 vCPUs, summing to 6.9 min.", "r²SCAN relaxation in a fixed cell, 5 runs (32 atoms, spin-polarised, cell with vacuum): from 86 s (16 k-points, 5 steps) to 4.5 min (16 k-points, 8 steps) on 16 vCPUs (AMD EPYC), summing to 16 min.", "r²SCAN single point, 8 runs (spin-polarised): from 57 s (16 atoms, 360 k-points) to 5.9 min (16 atoms, 384 k-points) on 16 vCPUs, summing to 25 min.", "Together these used 13 vCPU-hours.", "These runs were for 5 cuts of its faces together."]}}